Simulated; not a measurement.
{"formula": "SeS2", "space_group": "C2", "property": "spin–orbit splittings at the band edges", "method": {"name": "r²SCAN with spin–orbit coupling", "program": "dft", "known_error": "In our tests on 11 semiconductors with no atom heavier than tellurium, r²SCAN's split-off energies were typically 5% under the measured ones (in Carrier and Wei, arXiv:cond-mat/0403409), while its gaps are usually too narrow, and its spin splittings have had only one test against measurement (Sakano et al., arXiv:1205.3005)."}, "notes": ["The bands, and so the gap, were made self-consistent with spin–orbit coupling, with no atom moved.", "Coordinates of k are in the reciprocal axes of the conventional cell.", "The remaining notes are on the crystal's structure and ground state.", "The gap in r²SCAN+rVV10 is typically 20 to 30% too narrow, by our tests."], "values": {"r²SCAN_gap_without_the_coupling_eV": 1.71, "r²SCAN_gap_with_the_coupling_eV": 1.66, "valence_top_at": "near k = (0.54, 0.48, −0.48)", "conduction_bottom_at": "near k = (0.02, 0, −0.48)", "valence_spin_splitting_meV": 11, "valence_spin_splitting_coefficient_α_eV_Å": 0.22, "conduction_spin_splitting_meV": 9, "conduction_spin_splitting_coefficient_α_eV_Å": 0.2}, "structure": {"cell": {"a": 7.698, "b": 4.287, "c": 4.612, "beta": 90.78}, "sites": [["Se", "2a", 0, 0, 0], ["S", "4c", 0.0955, 0.3271, 0.3458]], "relaxed_in": "r²SCAN+rVV10", "starting_structure": "a calculated one from the Alexandria database"}, "ground_state": {"method": "r²SCAN+rVV10", "program": "dft", "energy_above_hull_meV_per_atom": 49, "magnetic_order": "none"}, "notes_on_the_results": {"notes": ["Without the coupling, neither edge is a threefold level that lies clear of the other bands, so no split-off energy is given.", "Spins at the valence edge: the band's two branches lie 11 meV apart. The edge lies 0.049 Å⁻¹ from the zone-boundary point k = (0.5, 0.5, −0.5), where time reversal makes them meet, and 2.3 meV higher than the band there. Near that point they part by 2αk, with a linear coefficient α of 0.22 eV Å roughly along [1 1 3] and next to nothing across it. The spins keep mostly to one axis, roughly along [0 1 −2]. Their component along it makes up 100% of their squared length, with each direction of k weighted by its splitting squared. By the same measure, Rashba's pattern makes up 20%. The points that are equivalent to it, or nearly, have other axes, and over them all the share is 79%.", "Spins at the conduction edge: the band's two branches lie 9.3 meV apart. The edge lies 0.027 Å⁻¹ from the zone-boundary point k = (0, 0, 0.5), where time reversal makes them meet, and 2.2 meV lower than the band there. Near that point they part by 2αk, with a linear coefficient α of 0.20 eV Å roughly along [0 0 1] and next to nothing across it. The spins keep mostly to one axis, roughly along [2 0 −3]. Their component along it makes up 99% of their squared length, with each direction of k weighted by its splitting squared. By the same measure, Rashba's pattern makes up 28%. But the spin–orbit field that splits the branches keeps less to one axis than the spins do, since they follow it more fully along some axes than along others. The field's share, which is the largest α² over the sum of α² along α's three principal axes, is 94%, and counts as the overall share."]}, "run_times": {"this_property": ["r²SCAN single point, 2 runs (3 atoms): 8 s (120 k-points) and 12 s (480 k-points) on 4 vCPUs (Intel Xeon).", "r²SCAN single point with band energies, 3 runs (3 atoms, 120 k-points): from 5 s (bands at 39 k-points) to 10 s (bands at 206 k-points) on 4 vCPUs, summing to 23 s.", "r²SCAN+SOC single point with band energies (3 atoms, 120 k-points, with a search for the band edges over many further k-points): 26 s on 4 vCPUs (Intel Xeon).", "Together these used 4.6 vCPU-minutes."]}}